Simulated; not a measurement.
{"material": "amorphous Al₆₇Si₂₁Ca₁₂ oxynitride with 24% N", "family": "silicate glasses and oxynitrides", "design": {"base": "Al", "second": "Ca", "second_percent": 12, "third": "Si", "third_percent": 21, "fourth": null, "fourth_percent": 0, "nitrogen": 24}, "nominal_atomic_percent": {"Al": 28.16, "Ca": 5.04, "N": 13.91, "O": 44.06, "Si": 8.83}, "method": "One cell of this glass, which learned potentials quenched from the melt and DFT then relaxed. One cell's values scatter about the glass's. Springs kept the hot anions from pairing. So fast a quench leaves more disorder than a real glass has, and the composition may really crystallise or unmix. VASP then calculated the cells in r²SCAN+rVV10 at one k-point, without spin. A cell counts as relaxed if no force is over 0.15 eV/Å. A learned potential proposes how the ions follow a strain or a field, and directions in which it slides are pinned. That can leave one cell's modulus a fifth too high. The moduli are Voigt's averages, an upper bound. Neighbours are counted within 1.32 times the cation's usual distance to its three nearest anions, and their means are over the cations. The mean bond length averages each kind of bond's median. The formation energy is from the elements' crystals and molecules, whose runs had their own cutoff and k-meshes, with no correction. The electrons' responses are plain r²SCAN's. The spectrum is of independent electrons on a finer mesh, with the empty bands raised by HSE06's shift. Tauc's line is fitted where α is 30,000 to 200,000 per cm, and no gap is given where it ends well below the cells' lowest transitions. The index is at 633 nm, from ε∞ in a finite field, with that spectrum's dispersion.", "check_against_measurements": {"summary": "Against measurements on dense films and bulk glasses of oxides and oxynitrides, this method's mean error, and its root-mean-square error in a change, were: density 1% low and 5% (45 cases); Young's modulus 18% low and 21% (29 cases); index 1% high and 3% (34 cases); dielectric constant κ 3% low and 37% (76 cases); Tauc gap 13% low and 23% (31 cases, and 1 with no value). Over amorphous materials of all sorts, they were 1% high and 2% for 50 bond lengths, and 1% high and 13% for 53 coordination numbers. No formation energy or thermal conductivity was compared.", "properties": {"density": {"bar": "met", "least_change_taken_as_resolved": "12%"}, "Young's modulus": {"bar": "missed, with an error in a change of 21% (23% among films), against a bar of 11% and 64% for predicting no change", "least_change_taken_as_resolved": "26%"}, "refractive index": {"bar": "missed, with an error in a change of 4.1% among films, against a bar of 3.5% and 19% for predicting no change", "least_change_taken_as_resolved": "7%"}, "dielectric constant κ": {"bar": "missed, with an error in a change of 37% (45% among films), against a bar of 15% and 90% for predicting no change", "least_change_taken_as_resolved": "57%"}, "Tauc gap": {"bar": "missed, with an error in a change of 23%, against a bar of 9% and 39% for predicting no change", "least_change_taken_as_resolved": "26%"}, "mean bond length": {"bar": "missed, with an error in a change of 2.7% among films, against a bar of 2% and 22% for predicting no change", "least_change_taken_as_resolved": "4%"}, "mean coordination number": {"bar": "missed, with an error in a change of 13% (15% among films), against a bar of 10% and 69% for predicting no change", "least_change_taken_as_resolved": "17%"}}}, "atoms_in_the_cell": {"Al": 28, "Ca": 5, "N": 14, "O": 44, "Si": 9}, "density_g_per_cm3": 2.984, "youngs_modulus_gpa": 151.482, "mean_coordination": 4.524, "mean_bond_length_angstrom": 1.92, "formation_energy_ev_per_atom": -2.686, "static_dielectric_constant": 7.919, "refractive_index": 1.752, "tauc_gap_ev": 5.396, "bulk_modulus_gpa": 106.167, "shear_modulus_gpa": 60.007, "electronic_dielectric_constant": 3.01, "hse06_gap_between_levels_at_gamma_ev": 4.749, "failures": [], "structure_from_the_learned_potential": {"cubic_cell_side_angstrom": 10.558, "positions_angstrom": {"Al": [[6.569, 0.936, 2.662], [9.532, 6.295, 0.018], [5.674, 6.907, 4.607], [4.868, 5.549, 8.676], [10.119, 4.723, 2.936], [1.822, 10.434, 5.11], [7.827, 0.185, 5.427], [2.524, 4.083, 1.999], [1.65, 6.672, 1.701], [8.825, 0.913, 8.47], [0.913, 7.479, 9.221], [5.602, 3.323, 1.747], [5.033, 3.467, 6.498], [2.546, 10.32, 10.076], [0.971, 1.785, 1.828], [3.204, 0.303, 7.214], [6.673, 3.257, 9.114], [4.833, 10.183, 4.97], [5.272, 8.199, 9.795], [9.568, 3.844, 8.166], [7.55, 3.142, 4.496], [2.577, 2.695, 4.906], [2.435, 5.651, 4.448], [2.093, 4.713, 7.348], [7.328, 5.22, 6.761], [7.181, 8.33, 1.671], [0.709, 8.068, 4.098], [4.855, 5.832, 1.198]], "Ca": [[8.672, 3.04, 0.663], [3.793, 8.688, 2.349], [10.116, 7.01, 6.579], [3.552, 7.574, 6.524], [10.312, 9.443, 1.139]], "N": [[8.391, 2.649, 8.849], [8.688, 1.669, 4.716], [2.415, 0.951, 8.705], [4.872, 1.353, 1.638], [3.341, 0.086, 3.857], [1.93, 1.47, 6.113], [4.933, 0.012, 6.814], [4.21, 9.602, 10.47], [0.981, 3.382, 8.211], [7.146, 7.136, 3.327], [9.054, 5.475, 1.618], [2.341, 2.474, 2.932], [9.596, 7.404, 8.859], [1.369, 5.259, 2.911]], "O": [[2.278, 0.561, 1.226], [4.259, 2.738, 5.2], [2.015, 4.146, 0.311], [8.925, 10.074, 9.57], [10.056, 4.604, 9.807], [6.576, 6.564, 6.042], [1.402, 9.023, 9.868], [6.504, 4.878, 8.302], [8.193, 9.022, 5.361], [5.751, 7.475, 0.873], [4.153, 5.974, 4.596], [6.866, 8.472, 9.064], [1.571, 6.344, 7.927], [0.386, 9.577, 4.796], [1.313, 8.216, 2.47], [8.24, 1.233, 2.04], [2.547, 9.461, 6.407], [7.507, 0.511, 7.221], [10.325, 0.99, 7.652], [1.659, 7.049, 5.159], [6.378, 0.233, 4.305], [5.609, 2.416, 7.876], [8.424, 4.635, 3.88], [4.872, 8.468, 4.6], [3.913, 4.641, 7.429], [6.424, 9.993, 1.432], [4.733, 5.025, 10.25], [0.688, 6.707, 0.263], [4.197, 4.302, 2.095], [10.137, 2.938, 2.686], [0.048, 0.563, 2.681], [6.501, 3.056, 0.262], [6.68, 3.817, 5.861], [9.712, 7.186, 4.241], [6.386, 5.068, 1.991], [1.963, 4.318, 5.573], [4.484, 7.235, 8.571], [3.355, 6.71, 1.546], [9.064, 5.007, 6.972], [0.32, 2.246, 0.207], [8.487, 7.899, 0.469], [6.089, 0.633, 9.495], [6.498, 2.707, 3.162], [8.557, 9.102, 2.699]], "Si": [[5.347, 0.194, 0.364], [5.97, 0.777, 7.841], [0.843, 3.583, 9.97], [8.424, 8.516, 9.433], [3.348, 1.111, 2.488], [9.366, 1.485, 3.199], [7.73, 5.624, 2.666], [1.221, 1.654, 7.696], [8.42, 8.17, 4.014]]}}, "structure_relaxed_by_dft": {"cubic_cell_side_angstrom": 10.548, "positions_angstrom": {"Al": [[6.567, 0.934, 2.661], [9.526, 6.294, 0.02], [5.664, 6.897, 4.598], [4.863, 5.545, 8.66], [10.115, 4.713, 2.938], [1.822, 10.422, 5.099], [7.819, 0.185, 5.426], [2.521, 4.072, 2.002], [1.649, 6.673, 1.7], [8.814, 0.921, 8.467], [0.919, 7.475, 9.218], [5.604, 3.319, 1.747], [5.027, 3.462, 6.486], [2.544, 10.318, 10.07], [0.968, 1.78, 1.815], [3.199, 0.308, 7.203], [6.664, 3.26, 9.106], [4.825, 10.167, 4.965], [5.268, 8.188, 9.783], [9.562, 3.856, 8.155], [7.544, 3.143, 4.493], [2.567, 2.696, 4.905], [2.428, 5.645, 4.449], [2.088, 4.71, 7.345], [7.325, 5.223, 6.751], [7.174, 8.326, 1.671], [0.706, 8.063, 4.097], [4.851, 5.823, 1.196]], "Ca": [[8.662, 3.043, 0.66], [3.808, 8.687, 2.333], [10.116, 7.029, 6.579], [3.554, 7.569, 6.516], [10.297, 9.434, 1.135]], "N": [[8.381, 2.662, 8.828], [8.679, 1.664, 4.705], [2.418, 0.957, 8.698], [4.866, 1.349, 1.64], [3.337, 0.072, 3.85], [1.932, 1.462, 6.11], [4.93, 0.017, 6.801], [4.208, 9.595, 10.455], [0.977, 3.378, 8.2], [7.136, 7.131, 3.326], [9.056, 5.474, 1.619], [2.332, 2.466, 2.94], [9.597, 7.404, 8.861], [1.371, 5.256, 2.909]], "O": [[2.28, 0.567, 1.221], [4.251, 2.738, 5.183], [2.006, 4.124, 0.321], [8.907, 10.074, 9.571], [10.045, 4.604, 9.796], [6.561, 6.562, 6.036], [1.398, 9.021, 9.871], [6.504, 4.882, 8.295], [8.177, 9.011, 5.373], [5.742, 7.47, 0.876], [4.149, 5.959, 4.588], [6.859, 8.458, 9.051], [1.57, 6.334, 7.93], [0.376, 9.566, 4.81], [1.308, 8.213, 2.471], [8.232, 1.227, 2.024], [2.56, 9.45, 6.392], [7.506, 0.517, 7.215], [10.316, 0.98, 7.653], [1.659, 7.044, 5.159], [6.371, 0.223, 4.298], [5.602, 2.419, 7.87], [8.422, 4.629, 3.875], [4.864, 8.455, 4.575], [3.91, 4.628, 7.421], [6.42, 9.982, 1.432], [4.734, 5.021, 10.235], [0.695, 6.694, 0.263], [4.193, 4.287, 2.083], [10.134, 2.931, 2.673], [0.05, 0.552, 2.669], [6.501, 3.047, 0.264], [6.675, 3.814, 5.859], [9.701, 7.177, 4.247], [6.379, 5.068, 1.99], [1.952, 4.315, 5.573], [4.468, 7.228, 8.565], [3.355, 6.706, 1.55], [9.062, 5.017, 6.955], [0.31, 2.229, 0.194], [8.474, 7.889, 0.47], [6.09, 0.633, 9.489], [6.498, 2.704, 3.16], [8.549, 9.095, 2.706]], "Si": [[5.34, 0.196, 0.364], [5.965, 0.776, 7.833], [0.839, 3.57, 9.955], [8.419, 8.51, 9.425], [3.344, 1.11, 2.496], [9.358, 1.476, 3.188], [7.728, 5.622, 2.66], [1.219, 1.649, 7.69], [8.404, 8.16, 4.022]]}}, "run_times": ["melt and quench on the learned potential PET-MAD-S 1.6 (with VASP's single points, to correct its pressure), 6 runs (95 to 100 atoms): 6,414 to 9,027 s each on 4 vCPUs (AMD EPYC).", "r²SCAN+rVV10 relaxation in VASP, 6 runs (95 to 100 atoms): 186 to 1,218 s each on 16 vCPUs (AMD EPYC, Intel Xeon).", "r²SCAN response to a field in VASP, 4 runs (100 atoms): 798 to 1,805 s each on 16 vCPUs (AMD EPYC, Intel Xeon).", "r²SCAN+rVV10 force constants in VASP, 4 runs (100 atoms): 561 to 1,058 s each on 16 vCPUs (AMD EPYC).", "r²SCAN+rVV10 elastic constants in VASP, 6 runs (95 to 100 atoms): 649 to 1,163 s each on 16 vCPUs (AMD EPYC, Intel Xeon).", "HSE06 levels in VASP, 4 runs (100 atoms): 93 to 174 s each on 16 vCPUs (AMD EPYC, Intel Xeon).", "r²SCAN optical spectrum in VASP, 4 runs (100 atoms): 603 to 1,167 s each on 16 vCPUs (AMD EPYC, Intel Xeon)."]}